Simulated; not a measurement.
{"formula": "Cs3K2InCl6", "space_group": "C2/m", "property": "spin–orbit splittings at the band edges", "method": {"name": "r²SCAN with spin–orbit coupling", "program": "dft", "known_error": "In our tests on 11 semiconductors with no atom heavier than tellurium, r²SCAN's split-off energies were typically 5% under the measured ones (in Carrier and Wei, arXiv:cond-mat/0403409), while its gaps are usually too narrow, and its spin splittings have had only one test against measurement (Sakano et al., arXiv:1205.3005)."}, "notes": ["The bands, and so the gap, were made self-consistent with spin–orbit coupling, with no atom moved.", "The crystal has an inversion, which with time reversal keeps every level twofold, so no band's spins are split.", "Coordinates of k are in the reciprocal axes of the conventional cell.", "The remaining notes are on the crystal's structure and ground state.", "The gap of a halide in r²SCAN+rVV10 is typically 25 to 35% too narrow, by our tests."], "values": {"r²SCAN_gap_without_the_coupling_eV": 3.55, "r²SCAN_gap_with_the_coupling_eV": 3.53, "valence_top_at": "zone-boundary point k = (0.5, 0.5, −0.5)", "conduction_bottom_at": "zone-boundary point k = (1, 0, −0.5)", "valence_spin_splitting_meV": 0, "valence_spin_splitting_coefficient_α_eV_Å": 0, "conduction_spin_splitting_meV": 0, "conduction_spin_splitting_coefficient_α_eV_Å": 0}, "structure": {"cell": {"a": 20.312, "b": 4.631, "c": 9.363, "beta": 103.51}, "sites": [["Cs", "2a", 0, 0, 0], ["Cs", "4i", 0.336, 0, 0.6631], ["K", "4i", 0.3317, 0, 0.1627], ["In", "2c", 0, 0, 0.5], ["Cl", "4i", 0.1628, 0, 0.6058], ["Cl", "4i", 0.1727, 0, 0.0704], ["Cl", "4i", 0.4906, 0, 0.2614]], "relaxed_in": "r²SCAN+rVV10", "starting_structure": "a calculated one from the Alexandria database"}, "ground_state": {"method": "r²SCAN+rVV10", "program": "dft", "energy_above_hull_meV_per_atom": 64, "magnetic_order": "none"}, "notes_on_the_results": {"notes": ["Without the coupling, neither edge is a threefold level that lies clear of the other bands, so no split-off energy is given."]}, "run_times": {"this_property": ["r²SCAN single point, 2 runs (12 atoms): 15 s (24 k-points) and 35 s (96 k-points) on 4 vCPUs (Intel Xeon).", "r²SCAN single point with band energies, 2 runs (12 atoms, 24 k-points): 9 s (bands at 39 k-points) and 15 s (bands at 75 k-points) on 16 vCPUs (Intel Xeon).", "r²SCAN single point with band energies (12 atoms, 24 k-points, bands at 15 k-points): 13 s on 4 vCPUs (Intel Xeon).", "r²SCAN+SOC single point with band energies (12 atoms, 24 k-points, with a search for the band edges over many further k-points): 20 s on 16 vCPUs (Intel Xeon).", "Together these used 16 vCPU-minutes."]}}